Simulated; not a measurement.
{"formula": "Hf5NbSi4", "space_group": "P4/m", "property": "plasma frequency and Fermi velocity", "method": {"name": "r²SCAN", "program": "The DFT code and BoltzTraP2 26.3.1", "known_error": "In our tests on 28 metals, its plasma frequencies missed the measured ones by 13% in the median and were mostly too high, most of all in the magnets Fe and FeSn, at 1.7 and 2.6 times the measured."}, "notes": ["BoltzTraP2 interpolated the bands from 434 irreducible k-points. The sums over the Fermi surface are at 300 K, without spin–orbit coupling. The plasma frequency is Drude's, unscreened. All electrons are taken to have one mean free path λ, which isn't calculated. Correlations that make electrons heavier are left out."], "structure": {"cell": {"a": 6.909, "c": 3.682}, "sites": [["Hf", "1a", 0, 0, 0], ["Hf", "4k", 0.179, 0.3298, 0.5], ["Nb", "1c", 0.5, 0.5, 0], ["Si", "4j", 0.1244, 0.6236, 0]], "relaxed_in": "r²SCAN", "starting_structure": "a calculated one, made by putting other elements into a structure from the Materials Project or the Crystallography Open Database and relaxing it with the learned potential PET-OMat"}, "values": {"plasma_frequency_eV": 3.74, "rms_fermi_velocity_1e5_m_per_s": 4.25, "resistivity_times_mean_free_path_1e-16_ohm_m2": 15.4, "lowest_plasma_frequency_eV": 3.68, "highest_plasma_frequency_eV": 3.77, "resistivity_times_mean_free_path_along_best_axis_1e-16_ohm_m2": 15.0, "resistivity_times_mean_free_path_along_worst_axis_1e-16_ohm_m2": 16.1}, "ground_state": {"method": "r²SCAN", "program": "dft", "energy_above_hull_meV_per_atom": 3, "magnetic_order": "none"}, "notes_on_the_results": {"notes": ["The plasma frequency is 3.77 eV in the ab plane and 3.68 along c, with a root mean square of 3.74. On their own k-mesh, these sums have 0.52 states per eV and atom at the Fermi level.", "The resistivity times λ is 15.0 × 10⁻¹⁶ Ω m² in the ab plane and 16.1 along c, with a harmonic mean of 15.4."]}, "run_times": {"this_property": ["r²SCAN single point with band energies (10 atoms, 252 k-points, bands at 63 k-points): 19 s on 4 vCPUs (AMD EPYC).", "r²SCAN single point with band energies, 4 runs (10 atoms, 252 k-points): from 13 s (bands at 169 k-points) to 23 s (bands at 320 k-points) on 16 vCPUs (AMD EPYC), summing to 72 s.", "BoltzTraP2, band interpolation and Boltzmann transport, 3 runs (10 atoms, 5 bands): from 4 s (63 irreducible k-points) to 4 s (434 irreducible k-points) on 4 vCPUs (AMD EPYC), summing to 12 s.", "Together these used 21 vCPU-minutes."]}}